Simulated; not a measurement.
{"formula": "K3Bi(PO4)2", "space_group": "P2_1/m", "property": "electric field gradients and quadrupole couplings", "method": {"name": "r²SCAN", "program": "dft", "known_error": "In our tests on 74 crystals, 83 quadrupole couplings of various elements lay typically 10% from the measured ones, and within 25% four times in five, though small ones can be far off."}, "notes": ["The gradients are for atoms at rest. Vzz is the tensor's principal value of largest size. A coupling is the size of eQVzz/h, for the isotope's tabulated quadrupole moment Q (Stone, IAEA, INDC(NDS)-0833, 2021, and for Bi arXiv:2503.19488). A site's number counts its element's sites in the structure's order. The gradients are calculated with harder PAW data than usual, which can change the gradients at elements other than Bi by about a tenth.", "Spin–orbit coupling is left out, which can move the gradients at and beside Bi. In our tests it moved some heavy elements' by next to nothing, and Bi's in Bi₂Se₃ by over half.", "The remaining notes are on the crystal's structure and ground state.", "With spin–orbit coupling a gap in r²SCAN is usually too narrow, so it needn't be nearer the real one than the gap without."], "caution": "Some of these results are doubtful; see the notes after them.", "values": {"sites": {"K1": {"Vzz_1e21_V_per_m2": -2.19, "asymmetry": 0.11, "isotope": "39K", "quadrupole_coupling_size_MHz": 3.19, "highest_NQR_line_MHz": 1.6}, "K2": {"Vzz_1e21_V_per_m2": 1.94, "asymmetry": 0.43, "isotope": "39K", "quadrupole_coupling_size_MHz": 2.83, "highest_NQR_line_MHz": 1.46}, "K3": {"Vzz_1e21_V_per_m2": -0.8, "asymmetry": 0.44, "isotope": "39K", "quadrupole_coupling_size_MHz": 1.17, "highest_NQR_line_MHz": 0.605}, "Bi": {"Vzz_1e21_V_per_m2": 7.93, "asymmetry": 0.9, "Vzz_axis": "at 69° to its shortest bond (to O)", "isotope": "209Bi", "quadrupole_coupling_size_MHz": 80.9, "highest_NQR_line_MHz": 12.6}, "P1": {"Vzz_1e21_V_per_m2": -1.1, "asymmetry": 0.99}, "P2": {"Vzz_1e21_V_per_m2": -2.11, "asymmetry": 0.24}, "O1": {"Vzz_1e21_V_per_m2": 7.25, "asymmetry": 0.34, "isotope": "17O", "quadrupole_coupling_size_MHz": 4.49, "highest_NQR_line_MHz": 1.32}, "O2": {"Vzz_1e21_V_per_m2": 7.43, "asymmetry": 0.47, "isotope": "17O", "quadrupole_coupling_size_MHz": 4.6, "highest_NQR_line_MHz": 1.33}, "O3": {"Vzz_1e21_V_per_m2": 10.6, "asymmetry": 0.01, "isotope": "17O", "quadrupole_coupling_size_MHz": 6.55, "highest_NQR_line_MHz": 1.96}, "O4": {"Vzz_1e21_V_per_m2": 7.64, "asymmetry": 0.04, "isotope": "17O", "quadrupole_coupling_size_MHz": 4.73, "highest_NQR_line_MHz": 1.42}, "O5": {"Vzz_1e21_V_per_m2": 8.3, "asymmetry": 0.53, "isotope": "17O", "quadrupole_coupling_size_MHz": 5.14, "highest_NQR_line_MHz": 1.47}, "O6": {"Vzz_1e21_V_per_m2": 9.73, "asymmetry": 0.08, "isotope": "17O", "quadrupole_coupling_size_MHz": 6.03, "highest_NQR_line_MHz": 1.81}}}, "structure": {"cell": {"a": 7.439, "b": 5.663, "c": 9.549, "beta": 90.71}, "sites": [["K", "2e", 0.0161, 0.25, 0.1907], ["K", "2e", 0.2996, 0.25, 0.9165], ["K", "2e", 0.8593, 0.25, 0.5927], ["Bi", "2e", 0.5182, 0.25, 0.2863], ["P", "2e", 0.3062, 0.25, 0.5738], ["P", "2e", 0.7359, 0.25, 0.9159], ["O", "2e", 0.202, 0.25, 0.4338], ["O", "2e", 0.5093, 0.25, 0.5466], ["O", "2e", 0.6871, 0.25, 0.0741], ["O", "2e", 0.9392, 0.25, 0.8986], ["O", "4f", 0.2537, 0.0276, 0.6605], ["O", "4f", 0.3453, 0.5264, 0.1536]], "relaxed_in": "r²SCAN", "starting_structure": "a guess, made by putting other elements into another crystal's structure, and relaxing or resizing it with learned potentials"}, "ground_state": {"method": "r²SCAN", "program": "dft", "energy_above_hull_meV_per_atom": 0, "magnetic_order": "none"}, "notes_on_the_results": {"notes": ["By Löwdin's projections, Bi's p orbital along the axis of Vzz holds 0.46 electrons, and the two across it 0.47 each on average. These counts move charge from anions to cations, so they compare only between sites with like neighbours, and to about 0.03 electron. In our tests an imbalance of under 0.2 electron followed the gradient poorly.", "Where the asymmetry is near 1, Vzz's sign and axis say little.", "The remaining notes are on the crystal's structure and ground state.", "Without spin–orbit coupling, a wide gap in r²SCAN of an oxide of Bi is typically within about 10% of the measured edge of absorption."]}, "run_times": {"this_property": ["r²SCAN single point with electric field gradients (28 atoms, 90 k-points, 800 eV cutoff): 24 s on 16 vCPUs (Intel Xeon).", "r²SCAN single point (28 atoms, 90 k-points): 16 s on 16 vCPUs (Intel Xeon).", "Together these used 11 vCPU-minutes."]}}